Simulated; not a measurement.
{"formula": "LaIrCuGe2", "space_group": "I-4m2", "property": "orbital make-up of the electronic states", "method": {"name": "r²SCAN, with Löwdin's projections of the states", "program": "our DFT code", "known_error": "In our tests on 61 crystals, our DFT code and VASP agreed within 0.05 eV on a centre and 1 point on a share nine times in ten, but another choice of orbitals often changes a share by 10 to 60% of itself, and typically moves a centre by 0.1 eV, or by 0.3 for an early metal's d and 0.7 for a metal's p."}, "notes": ["Our DFT code projects the states on free atoms' orbitals, made orthogonal by Löwdin's method, and our own script averages over energy, so counts and shares are approximate.", "A shell's centre is the mean energy of the middle 80% of its filled states, over all its element's atoms, and its marks are the means around their 10% and 90% points. Its count includes its share of the bonds, so a formally empty shell has one too.", "Energies are from the Fermi level, and states are counted down to −12 eV, or −17 for La 5d, Ge 4s and Ge 4p. A shell may have gaps between its marks, so its centre is a mean and needn't be a level. Weight in a distant band can pull a mark far out, and the centre too.", "Densities of states are of both spins, and are converged to about 5%, except beside narrow peaks and in dips. Those at the Fermi level are averaged over about 0.1 eV, so beside a steep edge they take in its tail.", "The rest of the states lies in shells that aren't named, such as most elements' outer s, or in no orbital, as between the atoms. Most metals' empty p shells aren't projected on, so their neighbours' counts and shares take in part of that weight.", "The d shell of La is wide enough to take in part of the neighbours' states, so its weight in the filled states and at the Fermi level can be too high.", "The f shell of La is empty in the free atom, so its count is mixed in from other states, and its weight in the filled states and at the Fermi level depends much on the projection.", "These states are calculated without spin–orbit coupling, which would split Ir 5d."], "values": {"filled_shells": {"La 5d": {"electrons_per_atom": 2.2, "centre_eV": -2.7, "lower_mark_eV": -8.3, "upper_mark_eV": -0.3}, "La 4f": {"electrons_per_atom": 0.2, "centre_eV": -2.02, "lower_mark_eV": -5.6, "upper_mark_eV": -0.2}, "Ir 5d": {"electrons_per_atom": 8.1, "centre_eV": -2.92, "lower_mark_eV": -5.1, "upper_mark_eV": -0.8}, "Cu 3d": {"electrons_per_atom": 9.7, "centre_eV": -3.42, "lower_mark_eV": -4.4, "upper_mark_eV": -2.4}, "Ge 4s": {"electrons_per_atom": 1.4, "centre_eV": -9.29, "lower_mark_eV": -10.6, "upper_mark_eV": -4.2}, "Ge 4p": {"electrons_per_atom": 2.9, "centre_eV": -3.58, "lower_mark_eV": -6.4, "upper_mark_eV": -0.7}}, "states_at_the_fermi_level_per_eV_per_atom": 0.61, "mean_states_per_eV_per_atom_in_ranges_from_the_fermi_level": {"−1.5 to 0 eV": 0.6, "−0.3 to 0 eV": 0.53, "0 to 0.3 eV": 0.69, "0 to 1.5 eV": 0.37}, "shares_at_the_fermi_level_percent": {"Ir 5d": 32, "Ge 4p": 25, "La 5d": 25, "Cu 3d": 7, "La 4f": 3, "Ge 4s": 3, "the rest": 7}, "states_at_the_fermi_level_per_eV_per_atom_of_its_element": {"La 5d": 0.75, "La 4f": 0.093, "Ir 5d": 0.96, "Cu 3d": 0.21, "Ge 4s": 0.044, "Ge 4p": 0.38}}, "structure": {"cell": {"a": 4.22, "c": 10.435}, "sites": [["La", "2a", 0, 0, 0], ["Ir", "2c", 0, 0.5, 0.25], ["Cu", "2d", 0, 0.5, 0.75], ["Ge", "4e", 0, 0, 0.3733]], "relaxed_in": "r²SCAN", "starting_structure": "a calculated one from the Alexandria database"}, "ground_state": {"method": "r²SCAN", "program": "our DFT code", "energy_above_hull_meV_per_atom": 97, "magnetic_order": "none"}, "notes_on_the_results": {"notes": ["Within 1.5 eV of the Fermi level the density of states, per eV and atom and averaged over about 0.1 eV, is highest (0.77) at +0.10 eV. It stays above half of that from −1.68 to +0.47 eV, which reaches beyond those 1.5 eV. Within 1.5 eV of the Fermi level it is lowest (0.19) at +1.15 eV.", "The remaining notes are on the crystal's structure and ground state.", "Spin–orbit coupling takes the ground state's density of states at the Fermi level from 0.61 to 0.49 per eV per atom."]}, "run_times": {"this_property": ["Our DFT code, r²SCAN single point with density of states (5 atoms, 9×9×9 k-mesh, 17×17×17 k-mesh for the density of states): 1.9 min on 4 vCPUs (Intel Xeon)."]}}